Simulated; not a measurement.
{"formula": "(NH4)2C2O4·H2O", "space_group": "P2_12_12", "property": "Bader charges", "method": {"name": "r²SCAN+rVV10, with Bader's analysis of the density", "program": "our DFT code", "known_error": "In our tests on over 100 crystals, our DFT code's and VASP's mean charges of an element differed by 0.01 e in the median, and by about 0.3 e at most, in perchlorates, where our DFT code's match a calculation with all the electrons."}, "notes": ["Sites are numbered by element in the order of the structure's list, and are given only where an element's atoms differ by 0.05 e or more.", "A Bader charge is not an oxidation state: in a salt it's usually smaller, and in an alloy it also counts how the atoms share the space.", "Our own script averages the atoms' charges, and gives any maximum of the density on a bond between two like atoms of a non-metal or metalloid to those atoms.", "The remaining notes are on the crystal's structure and ground state.", "In a crystal of molecules, the gap in r²SCAN+rVV10 was typically 35 to 45% narrower than by G₀W₀ in our tests."], "values": {"mean_charges_e": {"C": 1.73, "H": 0.54, "O": -1.27, "N": -1.24}, "charges_of_unlike_sites_e": {"H1": 0.51, "H2": 0.51, "H3": 0.63, "H4": 0.51, "H5": 0.51}, "mean_basin_volumes_Å3": {"C": 5.2, "H": 2.2, "O": 16.9, "N": 15.5}}, "structure": {"cell": {"a": 7.959, "b": 10.313, "c": 3.614}, "sites": [["C", "4c", 0.0939, 0.478, 0.4308], ["H", "4c", 0.0161, 0.7348, 0.761], ["H", "4c", 0.0597, 0.8561, 0.0718], ["H", "4c", 0.0982, 0.02, 0.4806], ["H", "4c", 0.1458, 0.706, 0.1128], ["H", "4c", 0.2066, 0.8064, 0.7661], ["O", "2a", 0, 0, 0.3245], ["O", "4c", 0.1233, 0.3608, 0.5013], ["O", "4c", 0.2028, 0.5623, 0.3571], ["N", "4c", 0.1064, 0.7769, 0.9291]], "relaxed_in": "r²SCAN+rVV10", "starting_structure": "a measured one from the Crystallography Open Database"}, "ground_state": {"method": "r²SCAN+rVV10", "program": "our DFT code", "energy_above_hull_meV_per_atom": 25, "magnetic_order": "none"}, "notes_on_the_results": {"notes": ["The remaining notes are on the crystal's structure and ground state.", "Its volume ends 6% smaller than in the measured structure from which it began. The calculation leaves out thermal and zero-point expansion."]}, "run_times": {"this_property": ["Our DFT code, r²SCAN+rVV10 single point with Bader charges (38 atoms, 120 k-points): 18 s on 16 vCPUs (AMD EPYC)."]}}